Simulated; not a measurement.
{"material": "amorphous Si₅₀P₂₂B₁₇Zr₁₁ oxide", "family": "silicate glasses and oxynitrides", "design": {"base": "Si", "second": "Zr", "second_percent": 11, "third": "B", "third_percent": 17, "fourth": "P", "fourth_percent": 22, "nitrogen": 0}, "nominal_atomic_percent": {"B": 5.62, "O": 66.94, "P": 7.27, "Si": 16.53, "Zr": 3.64}, "method": "One cell of this glass, which learned potentials quenched from the melt and DFT then relaxed. One cell's values scatter about the glass's. Springs kept the hot anions from pairing. So fast a quench leaves more disorder than a real glass has, and the composition may really crystallise or unmix. VASP then calculated the cells in r²SCAN+rVV10 at one k-point, without spin. A cell counts as relaxed if no force is over 0.15 eV/Å. A learned potential proposes how the ions follow a strain or a field, and directions in which it slides are pinned. That can leave one cell's modulus a fifth too high. The moduli are Voigt's averages, an upper bound. Neighbours are counted within 1.32 times the cation's usual distance to its three nearest anions, and their means are over the cations. The mean bond length averages each kind of bond's median. The formation energy is from the elements' crystals and molecules, whose runs had their own cutoff and k-meshes, with no correction. The electrons' responses are plain r²SCAN's. The spectrum is of independent electrons on a finer mesh, with the empty bands raised by HSE06's shift. Tauc's line is fitted where α is 30,000 to 200,000 per cm, and no gap is given where it ends well below the cells' lowest transitions. The index is at 633 nm, from ε∞ in a finite field, with that spectrum's dispersion.", "check_against_measurements": {"summary": "Against measurements on dense films and bulk glasses of oxides and oxynitrides, this method's mean error, and its root-mean-square error in a change, were: density 1% low and 5% (45 cases); Young's modulus 18% low and 21% (29 cases); index 1% high and 3% (34 cases); dielectric constant κ 3% low and 37% (76 cases); Tauc gap 13% low and 23% (31 cases, and 1 with no value). Over amorphous materials of all sorts, they were 1% high and 2% for 50 bond lengths, and 1% high and 13% for 53 coordination numbers. No formation energy or thermal conductivity was compared.", "properties": {"density": {"bar": "met", "least_change_taken_as_resolved": "12%"}, "Young's modulus": {"bar": "missed, with an error in a change of 21% (23% among films), against a bar of 11% and 64% for predicting no change", "least_change_taken_as_resolved": "26%"}, "refractive index": {"bar": "missed, with an error in a change of 4.1% among films, against a bar of 3.5% and 19% for predicting no change", "least_change_taken_as_resolved": "7%"}, "dielectric constant κ": {"bar": "missed, with an error in a change of 37% (45% among films), against a bar of 15% and 90% for predicting no change", "least_change_taken_as_resolved": "57%"}, "Tauc gap": {"bar": "missed, with an error in a change of 23%, against a bar of 9% and 39% for predicting no change", "least_change_taken_as_resolved": "26%"}, "mean bond length": {"bar": "missed, with an error in a change of 2.7% among films, against a bar of 2% and 22% for predicting no change", "least_change_taken_as_resolved": "4%"}, "mean coordination number": {"bar": "missed, with an error in a change of 13% (15% among films), against a bar of 10% and 69% for predicting no change", "least_change_taken_as_resolved": "17%"}}}, "atoms_in_the_cell": {"B": 5, "O": 65, "P": 7, "Si": 16, "Zr": 4}, "density_g_per_cm3": 2.695, "youngs_modulus_gpa": 64.663, "mean_coordination": 4.094, "mean_bond_length_angstrom": 1.649, "formation_energy_ev_per_atom": -2.835, "static_dielectric_constant": 5.449, "refractive_index": 1.578, "tauc_gap_ev": 6.356, "bulk_modulus_gpa": 39.364, "shear_modulus_gpa": 26.367, "electronic_dielectric_constant": 2.455, "hse06_gap_between_levels_at_gamma_ev": 5.85, "failures": [], "structure_from_the_learned_potential": {"cubic_cell_side_angstrom": 10.925, "positions_angstrom": {"B": [[10.813, 7.453, 10.417], [5.878, 0.459, 8.258], [4.776, 4.25, 2.402], [0.036, 5.461, 3.644], [0.777, 1.42, 4.114]], "O": [[0.413, 0.265, 3.459], [1.384, 7.632, 10.68], [5.902, 5.085, 5.938], [2.118, 0.918, 9.362], [8.384, 2.884, 4.236], [2.643, 1.486, 0.825], [6.773, 7.221, 3.413], [9.328, 1.714, 10.153], [8.367, 10.521, 0.107], [6.363, 9.244, 4.787], [8.494, 0.536, 5.532], [6.757, 0.517, 9.36], [10.612, 6.944, 9.13], [10.245, 6.653, 0.498], [7.596, 8.535, 7.257], [6.014, 9.333, 2.277], [6.321, 10.888, 7.062], [4.398, 2.999, 2.586], [3.016, 6.4, 5.689], [6.093, 8.641, 9.499], [2.986, 4.931, 7.887], [8.9, 0.605, 2.977], [5.028, 8.675, 7.003], [4.585, 0.839, 8.43], [9.691, 9.437, 4.273], [0.276, 10.416, 6.653], [9.682, 3.273, 6.339], [2.028, 1.608, 4.553], [4.204, 2.7, 5.293], [10.032, 7.929, 6.645], [6.482, 1.17, 3.745], [2.704, 10.293, 7.358], [9.998, 4.841, 4.522], [0.804, 2.924, 10.512], [4.359, 10.814, 5.307], [9.103, 10.691, 8.297], [0.724, 5.876, 7.014], [1.906, 9.09, 5.334], [4.247, 5.628, 10.091], [10.793, 2.461, 4.254], [6.044, 4.699, 2.75], [2.485, 1.996, 7.14], [10.9, 5.01, 2.371], [8.12, 8.367, 1.019], [1.4, 8.332, 7.688], [3.932, 5.206, 1.769], [7.783, 4.762, 7.606], [1.856, 8.01, 2.241], [10.223, 8.857, 10.505], [3.713, 7.689, 0.627], [10.165, 9.791, 1.807], [3.573, 10.925, 2.677], [6.024, 6.572, 0.949], [9.508, 4.04, 0.416], [1.861, 4.025, 5.661], [4.782, 10.779, 0.321], [8.018, 2.188, 8.028], [2.376, 9.78, 0.557], [4.426, 8.013, 3.708], [9.968, 3.846, 8.783], [5.447, 4.131, 8.31], [0.845, 6.371, 4.124], [8.368, 5.671, 2.058], [6.093, 6.477, 8.092], [3.38, 3.19, 9.826]], "P": [[9.203, 9.32, 0.595], [2.262, 8.264, 0.813], [6.257, 5.115, 7.347], [1.499, 9.552, 6.742], [9.705, 3.387, 4.826], [5.863, 8.479, 3.516], [9.969, 10.438, 3.222]], "Si": [[3.988, 4.451, 9.027], [2.172, 5.354, 6.558], [2.223, 2.183, 10.37], [6.833, 6.025, 2.275], [7.973, 1.239, 4.223], [9.752, 5.377, 1.277], [3.388, 0.068, 1.107], [2.687, 2.655, 5.694], [8.817, 3.527, 7.718], [6.243, 8.103, 7.966], [8.373, 0.943, 9.063], [5.429, 9.928, 6.035], [3.021, 0.794, 8.046], [10.155, 3.102, 10.215], [4.465, 6.224, 0.626], [0.128, 7.237, 7.634]], "Zr": [[4.523, 1.359, 3.818], [6.416, 9.675, 0.202], [9.084, 9.712, 6.562], [2.465, 7.569, 4.21]]}}, "structure_relaxed_by_dft": {"cubic_cell_side_angstrom": 10.94, "positions_angstrom": {"B": [[10.836, 7.463, 10.435], [5.878, 0.458, 8.273], [4.788, 4.258, 2.41], [0.037, 5.47, 3.658], [0.784, 1.417, 4.121]], "O": [[0.416, 0.268, 3.452], [1.392, 7.647, 10.702], [5.864, 5.09, 5.958], [2.112, 0.917, 9.373], [8.402, 2.887, 4.26], [2.654, 1.486, 0.819], [6.776, 7.242, 3.414], [9.334, 1.72, 10.174], [8.389, 10.539, 0.088], [6.36, 9.26, 4.779], [8.496, 0.537, 5.548], [6.764, 0.507, 9.377], [10.636, 6.961, 9.145], [10.266, 6.663, 0.502], [7.602, 8.565, 7.248], [6.028, 9.35, 2.271], [6.315, 10.907, 7.073], [4.407, 3.002, 2.597], [3.022, 6.418, 5.696], [6.101, 8.648, 9.501], [3.003, 4.945, 7.894], [8.919, 0.612, 2.994], [5.037, 8.681, 7.005], [4.583, 0.835, 8.449], [9.713, 9.462, 4.278], [0.281, 10.426, 6.65], [9.7, 3.261, 6.359], [2.036, 1.612, 4.563], [4.215, 2.705, 5.308], [10.044, 7.937, 6.661], [6.491, 1.167, 3.746], [2.7, 10.309, 7.363], [10.021, 4.825, 4.536], [0.798, 2.92, 10.526], [4.362, 10.829, 5.316], [9.116, 10.694, 8.312], [0.732, 5.881, 7.032], [1.921, 9.109, 5.335], [4.247, 5.636, 10.112], [10.806, 2.446, 4.288], [6.059, 4.711, 2.746], [2.489, 1.995, 7.15], [10.91, 5.02, 2.383], [8.134, 8.387, 1.007], [1.404, 8.344, 7.68], [3.938, 5.222, 1.781], [7.775, 4.739, 7.579], [1.854, 8.024, 2.241], [10.246, 8.875, 10.527], [3.711, 7.699, 0.631], [10.164, 9.812, 1.811], [3.583, 0.001, 2.679], [6.028, 6.591, 0.951], [9.523, 4.049, 0.423], [1.873, 4.033, 5.67], [4.784, 10.783, 0.306], [8.028, 2.175, 8.047], [2.382, 9.793, 0.564], [4.43, 8.032, 3.696], [9.961, 3.852, 8.801], [5.458, 4.145, 8.337], [0.841, 6.388, 4.142], [8.382, 5.697, 2.057], [6.131, 6.48, 8.095], [3.375, 3.194, 9.831]], "P": [[9.219, 9.338, 0.587], [2.267, 8.279, 0.818], [6.256, 5.116, 7.354], [1.506, 9.565, 6.739], [9.728, 3.378, 4.849], [5.865, 8.5, 3.508], [9.988, 10.459, 3.225]], "Si": [[3.992, 4.46, 9.044], [2.18, 5.365, 6.568], [2.221, 2.184, 10.382], [6.847, 6.043, 2.277], [7.979, 1.244, 4.236], [9.768, 5.39, 1.282], [3.397, 0.068, 1.107], [2.694, 2.658, 5.707], [8.821, 3.518, 7.728], [6.257, 8.109, 7.964], [8.386, 0.93, 9.089], [5.439, 9.941, 6.04], [3.021, 0.79, 8.06], [10.163, 3.109, 10.234], [4.469, 6.237, 0.63], [0.133, 7.244, 7.644]], "Zr": [[4.527, 1.362, 3.834], [6.425, 9.689, 0.186], [9.109, 9.729, 6.568], [2.474, 7.577, 4.213]]}}, "run_times": ["melt and quench on the learned potential PET-MAD-S 1.6 (with VASP's single points, to correct its pressure), 6 runs (97 to 103 atoms): 8,226 to 16,694 s each on 4 vCPUs (AMD EPYC).", "r²SCAN+rVV10 relaxation in VASP, 6 runs (97 to 103 atoms): 270 to 1,710 s each on 16 vCPUs (AMD EPYC, Intel Xeon).", "r²SCAN response to a field in VASP, 4 runs (97 to 103 atoms): 805 to 2,243 s each on 16 vCPUs (AMD EPYC, Intel Xeon).", "r²SCAN response to a field in VASP (again, by damped steps, as the Born charges had missed their sum rule), 2 runs (97 atoms): 1,153 to 2,685 s each on 16 vCPUs (AMD EPYC, Intel Xeon).", "r²SCAN+rVV10 force constants in VASP, 4 runs (97 to 103 atoms): 440 to 1,108 s each on 16 vCPUs (AMD EPYC, Intel Xeon).", "r²SCAN+rVV10 elastic constants in VASP, 6 runs (97 to 103 atoms): 906 to 2,254 s each on 16 vCPUs (AMD EPYC).", "HSE06 levels in VASP, 4 runs (97 to 103 atoms): 142 to 266 s each on 16 vCPUs (Intel Xeon).", "r²SCAN optical spectrum in VASP, 4 runs (97 to 103 atoms): 474 to 1,687 s each on 16 vCPUs (AMD EPYC, Intel Xeon)."]}